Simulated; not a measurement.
{"formula": "Sc4Pt7Si2", "space_group": "Pbam", "property": "orbital make-up of the electronic states", "method": {"name": "r²SCAN, with Löwdin's projections of the states", "program": "our DFT code", "known_error": "In our tests on 61 crystals, our DFT code and VASP agreed within 0.05 eV on a centre and 1 point on a share nine times in ten, but another choice of orbitals often changes a share by 10 to 60% of itself, and typically moves a centre by 0.1 eV, or by 0.3 for an early metal's d and 0.7 for a metal's p."}, "notes": ["Our DFT code projects the states on free atoms' orbitals, made orthogonal by Löwdin's method, and our own script averages over energy, so counts and shares are approximate.", "A shell's centre is the mean energy of the middle 80% of its filled states, over all its element's atoms, and its marks are the means around their 10% and 90% points. Its count includes its share of the bonds, so a formally empty shell has one too.", "Energies are from the Fermi level, and states are counted down to −12 eV, or −17 for Sc 3d and Si 3p. A shell may have gaps between its marks, so its centre is a mean and needn't be a level. Weight in a distant band can pull a mark far out, and the centre too.", "Densities of states are of both spins, and are converged to about 5%, except beside narrow peaks and in dips. Those at the Fermi level are averaged over about 0.1 eV, so beside a steep edge they take in its tail.", "The rest of the states lies in shells that aren't named, such as most elements' outer s, or in no orbital, as between the atoms. Most metals' empty p shells aren't projected on, so their neighbours' counts and shares take in part of that weight.", "The d shell of Sc is wide enough to take in part of the neighbours' states, so its weight in the filled states and at the Fermi level can be too high.", "These states are calculated without spin–orbit coupling, which would split Pt 5d."], "values": {"filled_shells": {"Sc 3d": {"electrons_per_atom": 1.8, "centre_eV": -2.87, "lower_mark_eV": -6.0, "upper_mark_eV": -0.4}, "Pt 5d": {"electrons_per_atom": 9.0, "centre_eV": -3.92, "lower_mark_eV": -5.9, "upper_mark_eV": -2.0}, "Si 3p": {"electrons_per_atom": 3.0, "centre_eV": -4.65, "lower_mark_eV": -7.2, "upper_mark_eV": -0.9}}, "states_at_the_fermi_level_per_eV_per_atom": 0.38, "mean_states_per_eV_per_atom_in_ranges_from_the_fermi_level": {"−1.5 to 0 eV": 0.39, "−0.3 to 0 eV": 0.36, "0 to 0.3 eV": 0.35, "0 to 1.5 eV": 0.56}, "shares_at_the_fermi_level_percent": {"Sc 3d": 39, "Pt 5d": 26, "Si 3p": 13, "the rest": 22}, "states_at_the_fermi_level_per_eV_per_atom_of_its_element": {"Sc 3d": 0.48, "Pt 5d": 0.18, "Si 3p": 0.33}}, "structure": {"cell": {"a": 6.504, "b": 16.264, "c": 3.988}, "sites": [["Sc", "4g", 0.0249, 0.291, 0], ["Sc", "4g", 0.2147, 0.5388, 0], ["Pt", "2b", 0, 0, 0.5], ["Pt", "4g", 0.0917, 0.8823, 0], ["Pt", "4h", 0.0953, 0.4209, 0.5], ["Pt", "4h", 0.2141, 0.1685, 0.5], ["Si", "4h", 0.1601, 0.8076, 0.5]], "relaxed_in": "r²SCAN", "starting_structure": "a calculated one from the Materials Project"}, "ground_state": {"method": "r²SCAN", "program": "our DFT code", "energy_above_hull_meV_per_atom": 0, "magnetic_order": "none"}, "notes_on_the_results": {"notes": ["Within 1.5 eV of the Fermi level the density of states, per eV and atom and averaged over about 0.1 eV, is highest (1.05) at +1.30 eV. Within 1.5 eV of the Fermi level it is lowest (0.29) at +0.45 eV."]}, "run_times": {"this_property": ["Our DFT code, r²SCAN single point with density of states (26 atoms, 162 k-points, 680-point k-mesh for the density of states): 1.8 min on 16 vCPUs (AMD EPYC)."]}}